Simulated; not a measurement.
{"subject": "A step of wet etching: the Ga–O bond of Ga(OH)₂(H₂O)–OGa(OH)₂(H₂O), attacked in water by water, helped by NH₃, with 3 further water molecules", "context": "The cluster is a free molecule that stands for one site of Ga₂O₃, with no lattice to hold it. A metal starts with at most four neighbours here, fewer than it has in many solids, and so may react far more easily than its film. Its levels include its uptake of water, which is taken to be fast, so they aren't like for like with a nonmetal's. It can take up only the case's own few waters, which it shares with any second metal, so it may still have too few. The etchant is met in ammonia and the SC-1 clean. Clusters and etchants are crossed systematically, so this needn't be a workable etch, and one step's rate isn't a film's etch rate.", "cluster_smiles": "[OH][Ga]([OH])(<-[OH2])[O:2][Ga:1]([OH])([OH])<-[OH2]", "etchant_smiles": "[OH2:3].N", "numbered_atoms": "1 is the centre, 2 leaves it, and 3 or an atom like it attacks. Protons on N, O, S and halogens are free to move, so the names are of the starting forms.", "total_charge": 0, "method": {"search": "A learned potential (OrbMol-v2), with a correction for the solvent that we fitted to DFT, searched at random for the complexes, intermediates and saddles, with protons passing directly or by way of the other molecules. It kept only paths on which the named etchant breaks the named bond, though a water may bind the centre too, and which leave the cluster's other bonds whole. So an attack by another of the molecules, on another bond or on a capping group may be faster. It also left out structures with a further bridge to a metal, which can be much lower. Most of that search ran on a quicker network that we taught to copy the potential, which then refined the lowest. A second search tried more of the waters on each metal, and other ways of sharing them and their protons, at the minima and saddles of the likelier paths, and a third did so again at those that then seemed to decide the barrier. DFT converged those that seemed clearly lower, and ωB97M-V chose among them. B3LYP-D4 binds each of a metal's ligands about 10 kJ/mol more weakly than ωB97M-V. That, and its liking for H₃O⁺, were then allowed for in choosing those forms, the paths and the side wells. All structures are closed shells, so no path by way of radicals, or of the solid's own electrons and holes, was searched.", "structures_and_vibrations": "B3LYP-D4 in PySCF, in a C-PCM continuum of water with SMD's radii (but at least 2 Å for metals), then converged the lowest candidates, followed each saddle downhill to both its ends by relaxations in short steps, and gave the vibrations, by differences of its forces. Its basis is def2-SVP on H to F, and def2-TZVP on heavier atoms without the main groups' f functions, with diffuse functions on N, chalcogens and halogens. Every structure, vibration and energy here is from DFT or beyond. ", "energies": "Final energies are single points by PySCF, in the def2-TZVPD basis with density fitting, in SMD's continuum of water at 25 °C, with SMD18's radii for Br and I and at least 2 Å for each metal. Elements past Kr have def2's scalar-relativistic core potentials, and there is no other relativity, no spin–orbit coupling and no counterpoise correction. The second continuum is C-PCM, with 1.2 times the van der Waals radii (1.32 Å for H, and at least 2.4 Å for metals) and no surface tensions. The values in a vacuum are on the same structures. There most ions with two or more negative charges don't bind their last electrons, which only the basis holds in. CCSD(T) is a composite estimate of its basis limit in a vacuum, with ωB97M-V's solvation energy added: Hartree–Fock in quadruple zeta, MP2's correlation extrapolated from triple and quadruple zeta (both by PySCF), and Psi4's DLPNO-CCSD(T) less its local MP2 in triple zeta, with its normal cut-offs, but for a tight one on pairs and looser ones on triples. The bases are jun-cc-pV(n+d)Z for H, B to F and Al to Cl, cc-pwCVnZ for the d block, and aug-cc-pwCVnZ less its highest diffuse shell for the heavier p block, with core potentials from Cu on. The d block's outer cores and the heavier p block's d shells are correlated, and other cores are frozen. On 14 small reactions of ours, the local approximation was 0.014 eV (0.6% of their mean size) from canonical CCSD(T) on average, and at most 0.04 eV (3%), and bound every complex a little too weakly.", "charges_and_bond_orders": "Charges, Wiberg's bond orders (both in intrinsic atomic orbitals) and frontier levels are ωB97M-V's in SMD. Atoms are numbered by their lines in that point's own structure, and angles are in degrees.", "free_energies": "A free energy adds to each method's energy the zero-point and thermal terms of a rigid rotor and harmonic oscillator, with Grimme's free-rotor entropy for soft modes, at 1 mol/L. Each state is the lowest arrangement that was found for it, with no symmetry number or entropy of conformers, so values are for one bond. Changes of conformer and of hydrogen bonds, the moves of protons away from an intermediate's centre or within the reactants' and products' complexes, and a metal's uptake of water are all taken to be fast.", "barriers_and_rates": "The barrier is the largest rise in free energy along the path, from the separate reactants, their complex, or any intermediate that is reached before that rise's top. B3LYP-D4, with estimated thermal terms, judges which minima off the path are so reached. But where such a minimum seemed deep enough to raise the barrier, and its way in lay within about 30 kJ/mol of that top, ωB97M-V at 25 °C settles it for all methods. Every method's barrier is along the path that is lowest by ωB97M-V, which needn't be its own lowest. Rates are Eyring's, with no tunnelling or recrossing. The continuum is that of pure water at 25 °C at every temperature, which is a rough stand-in for a hot or concentrated bath, and its own entropy is counted in the energy. Bringing molecules together costs a gas's entropy here, so a barrier from the separate reactants probably grows too fast with temperature, by roughly 15 kJ/mol in 100 K, and these rates give no reliable activation energy."}, "known_errors": "These calculations missed their check against measurements, in every method. On 31 measured rates of molecules in water, ωB97M-V's barriers are 13 kJ/mol (17%) off on average, which is over a hundredfold in rate. It orders 49 of 53 clearly different pairs of molecules' rates rightly, but its differences are about as far off as the measured ones are large. Against 19 etch rates of Si, Ge and their compounds, each taken as one site's barrier, it's 27 kJ/mol (30%) off, and orders only 16 of 21 clear pairs rightly, so it doesn't predict selectivities. Its 22 activation energies are 30 kJ/mol (51%) too low on average. No molecule tested an oxidation, fluoride's attack on Si, or any bond of Si or Ge but Si–O, and nothing tested HfO₂, ZrO₂, a low-k film or any III–V compound but AlN. For metals, ωB97M-V's barriers are 15 kJ/mol (29%) too low on average for eight exchanges on dissolved Al and Ga. Against nine etch rates of metals' oxides they are 44 (54%) too low, and order only 8 of 14 clear pairs rightly. Water's own path also runs in such a bath, so a barrier above water's doesn't mean that this etchant slows the step. In our own tests, three new searches in place of the one, with an earlier and less thorough way of following them up, moved 102 barriers by 4 kJ/mol (6%) on average, 13 of them by over 10, and by at most 26. Converging and vibrating the structures again in a triple-zeta basis on every atom moved 21 smaller cases' barriers by 1.2 kJ/mol (1.4%) on average, and by at most 4. The forces leave out the grid's response. Adding it, on a finer grid, moved 34 structures' free energies by 0.3 kJ/mol on average (0.4% of a typical barrier), and by at most 3.", "separate_reactants": {"about": "The zero of every level is the cluster alone at 1 mol/L, and the etchant together with its waters at 1 mol/L, each in the continuum. The cluster's form has OH(Ga) and OH(Ga)(Ga) in place of the named form's O(Ga)(Ga) and OH₂(Ga), since none was found that is clearly lower by ωB97M-V. Its metal has taken up no more water there, so the other levels include any that it then binds.", "cluster": {"centre": "Ga6", "centre's_charge": 1.41, "centre's_neighbours": [{"atoms": "Ga6–O5", "group": "OH(Ga), which leaves", "length_ang": 1.939, "bond_order": 0.45, "charge": -0.82, "hydrogen_bonds_accepted": 0}, {"atoms": "Ga6–O7", "group": "OH", "length_ang": 1.832, "bond_order": 0.71, "charge": -0.93, "hydrogen_bonds_accepted": 0, "angle_from_the_leaving_atom": 109}, {"atoms": "Ga6–O8", "group": "OH", "length_ang": 1.834, "bond_order": 0.71, "charge": -0.94, "hydrogen_bonds_accepted": 0, "angle_from_the_leaving_atom": 111}, {"atoms": "Ga6–O9", "group": "OH", "length_ang": 1.877, "bond_order": 0.58, "charge": -0.85, "hydrogen_bonds_accepted": 1, "angle_from_the_leaving_atom": 97}], "highest_filled_eV": -10.924, "lowest_empty_eV": 0.273}, "etchant_with_its_waters": {"molecules": "NH₃ + 4 H₂O", "highest_filled_eV": -10.638, "imaginary_modes_counted_as_real_per_cm": ["34i"]}}, "mechanism": "hydrolysis, in which the metal's uptake of water isn't counted as a step of its own", "lowest_path_found": [{"point": "the reactants' complex", "molecules": "Ga₂H₇O₇⁻ + NH₄⁺ + 4 H₂O", "free_energy_at_25_C_kJ_per_mol": {"ωB97M-V": -25.0, "PBE0-D3(BJ)": -31.6, "r²SCAN-D4": -35.6, "LC-ωPBE-D3(BJ)": -24.7, "ωB97M-V in C-PCM": -36.2}, "energy_without_thermal_terms_by_ωB97M-V_kJ_per_mol": -116.8, "centre": "Ga6", "centre's_charge": 1.37, "centre's_neighbours": [{"atoms": "Ga6–O5", "group": "OH(Ga), which leaves", "length_ang": 1.907, "bond_order": 0.5, "charge": -0.84, "hydrogen_bonds_accepted": 0}, {"atoms": "Ga6–O7", "group": "OH", "length_ang": 1.86, "bond_order": 0.63, "charge": -0.88, "hydrogen_bonds_accepted": 2, "angle_from_the_leaving_atom": 100}, {"atoms": "Ga6–O8", "group": "OH", "length_ang": 1.848, "bond_order": 0.67, "charge": -0.89, "hydrogen_bonds_accepted": 1, "angle_from_the_leaving_atom": 110}, {"atoms": "Ga6–O9", "group": "OH", "length_ang": 1.854, "bond_order": 0.65, "charge": -0.88, "hydrogen_bonds_accepted": 1, "angle_from_the_leaving_atom": 109}]}, {"point": "saddle 1", "what": "Between the two ends of its descents, Ga6–O5 breaks.", "unstable_mode_per_cm": "90i", "that_mode_mostly_changes": ["O5–Ga6"], "free_energy_at_25_C_kJ_per_mol": {"ωB97M-V": 6.9, "PBE0-D3(BJ)": 2.1, "r²SCAN-D4": -9.2, "LC-ωPBE-D3(BJ)": 9.3, "ωB97M-V in C-PCM": -6.7}, "energy_without_thermal_terms_by_ωB97M-V_kJ_per_mol": -87.3, "centre": "Ga6", "centre's_charge": 1.33, "centre's_neighbours": [{"atoms": "Ga6–O5", "group": "OH(Ga), which leaves", "length_ang": 2.59, "bond_order": 0.15, "charge": -0.87, "hydrogen_bonds_accepted": 0}, {"atoms": "Ga6–O7", "group": "OH", "length_ang": 1.864, "bond_order": 0.63, "charge": -0.89, "hydrogen_bonds_accepted": 1, "angle_from_the_leaving_atom": 77}, {"atoms": "Ga6–O8", "group": "OH", "length_ang": 1.854, "bond_order": 0.66, "charge": -0.9, "hydrogen_bonds_accepted": 1, "angle_from_the_leaving_atom": 73}, {"atoms": "Ga6–O9", "group": "OH", "length_ang": 1.887, "bond_order": 0.6, "charge": -0.9, "hydrogen_bonds_accepted": 1, "angle_from_the_leaving_atom": 176}, {"atoms": "Ga6–O14", "group": "OH₂", "length_ang": 1.941, "bond_order": 0.46, "charge": -0.72, "hydrogen_bonds_accepted": 0, "angle_from_the_leaving_atom": 86}]}, {"point": "the products' complex", "molecules": "GaH₄O₄⁻ + GaH₅O₄ + NH₄⁺ + 3 H₂O", "free_energy_at_25_C_kJ_per_mol": {"ωB97M-V": -10.4, "PBE0-D3(BJ)": -23.3, "r²SCAN-D4": -28.6, "LC-ωPBE-D3(BJ)": -13.3, "ωB97M-V in C-PCM": -22.5}, "energy_without_thermal_terms_by_ωB97M-V_kJ_per_mol": -99.3, "centre": "Ga6", "centre's_charge": 1.39, "centre's_neighbours": [{"atoms": "Ga6–O5", "group": "OH(Ga), which leaves", "length_ang": 3.796, "bond_order": 0, "charge": -0.92, "hydrogen_bonds_accepted": 1}, {"atoms": "Ga6–O7", "group": "OH", "length_ang": 1.849, "bond_order": 0.66, "charge": -0.89, "hydrogen_bonds_accepted": 1}, {"atoms": "Ga6–O8", "group": "OH", "length_ang": 1.855, "bond_order": 0.62, "charge": -0.86, "hydrogen_bonds_accepted": 2}, {"atoms": "Ga6–O9", "group": "OH", "length_ang": 1.851, "bond_order": 0.67, "charge": -0.88, "hydrogen_bonds_accepted": 1}, {"atoms": "Ga6–O14", "group": "OH₂", "length_ang": 1.917, "bond_order": 0.49, "charge": -0.74, "hydrogen_bonds_accepted": 0}]}], "barrier": {"at_25_C_kJ_per_mol": {"ωB97M-V": 31.9, "PBE0-D3(BJ)": 33.7, "r²SCAN-D4": 26.4, "LC-ωPBE-D3(BJ)": 34.0, "ωB97M-V in C-PCM": 29.5}, "range_over_the_methods_kJ_per_mol": 7.6, "that_range_as_percent_of_ωB97M-V's_barrier": 24, "by_ωB97M-V_it_runs": "from the reactants' complex to saddle 1", "its_parts_by_ωB97M-V_kJ_per_mol": {"energy_in_a_vacuum": 31.1, "the_continuum": -1.7, "zero_point_energy": -0.7, "thermal_enthalpy": -3.3, "minus_T_times_entropy": 6.4}, "the_same_rise_by_the_structures'_B3LYP-D4_kJ_per_mol": 38.1}, "rates": [{"celsius": 25, "barrier_by_ωB97M-V_kJ_per_mol": 31.9, "log10_of_the_rate_per_second_with_1_mol_per_L_of_etchant": {"ωB97M-V": 7.2, "PBE0-D3(BJ)": 6.9, "r²SCAN-D4": 8.2, "LC-ωPBE-D3(BJ)": 6.8, "ωB97M-V in C-PCM": 7.6}}, {"celsius": 80, "barrier_by_ωB97M-V_kJ_per_mol": 33.0, "log10_of_the_rate_per_second_with_1_mol_per_L_of_etchant": {"ωB97M-V": 8.0, "PBE0-D3(BJ)": 7.7, "r²SCAN-D4": 8.8, "LC-ωPBE-D3(BJ)": 7.7, "ωB97M-V in C-PCM": 8.3}}], "net_reaction": {"about": "That bond's reaction with the neutral reagent, between separate molecules in the continuum with no explicit water, each at 1 mol/L but for water, which is pure. The form of [OH][Ga]([OH])(<-[OH2])[O][Ga]([OH])([OH])<-[OH2] that is used has OH(Ga) and OH(Ga)(Ga) in place of the named form's O(Ga)(Ga) and OH₂(Ga), since none was found that is clearly lower by ωB97M-V. Against eight measured equilibria, ωB97M-V's net reactions are 28 kJ/mol (109%) too favourable for the four in which HF replaces a borate's OH, and 6 (47%) off on average for the rest.", "smiles": "O + [OH][Ga]([OH])(<-[OH2])[O][Ga]([OH])([OH])<-[OH2] >> [OH][Ga]([OH])([OH])<-[OH2] + [OH][Ga]([OH])([OH])<-[OH2]", "free_energy_at_25_C_kJ_per_mol": {"ωB97M-V": 36.5, "PBE0-D3(BJ)": 42.8, "r²SCAN-D4": 43.5, "LC-ωPBE-D3(BJ)": 40.7, "CCSD(T)": 33.5, "ωB97M-V in C-PCM": 45.7}, "energy_without_thermal_terms_by_ωB97M-V_kJ_per_mol": 60.7}, "starts_in_the_search": 12761, "series": ["M(OH)₂(H₂O)–OM(OH)₂(H₂O), in which what changes is the element M", "Ga(OH)₂(H₂O) bound to a metal through O, in which what changes is the group that leaves", "Ga(OH)₂(H₂O)–OGa(OH)₂(H₂O) with each etchant"], "structures_ang": {"the separate cluster": ["O 1.829 2.489 -0.461", "Ga 1.471 0.730 -0.141", "O 2.714 -0.422 0.533", "O 0.746 0.030 -1.801", "O -0.100 0.501 0.913", "Ga -1.628 -0.670 0.683", "O -3.132 0.210 1.251", "O -1.444 -2.190 1.691", "O -1.469 -0.899 -1.173", "H 2.620 2.787 0.013", "H 3.601 -0.238 0.189", "H -0.212 -0.399 -1.641", "H 0.670 0.684 -2.516", "H -3.333 0.975 0.692", "H -0.655 -2.691 1.438", "H -0.054 0.915 1.790", "H -1.624 -1.813 -1.457"], "the reactants' complex": ["O -0.711 2.986 1.719", "Ga 0.239 1.792 0.693", "O 1.060 2.549 -0.784", "O 1.415 0.835 1.789", "O -0.885 0.421 -0.023", "Ga -0.787 -0.222 -1.815", "O 1.024 0.023 -2.161", "O -1.820 0.841 -2.918", "O -1.199 -2.030 -1.823", "O -1.516 -1.408 1.775", "N 2.150 -1.272 0.071", "O 0.114 -0.431 3.769", "O -1.080 3.456 -2.315", "O 0.001 -3.160 0.270", "H -1.276 3.551 1.171", "H 1.293 1.820 -1.395", "H 2.149 1.385 2.102", "H 0.628 0.094 3.098", "H 1.269 -0.149 -3.082", "H -2.765 0.647 -2.829", "H -2.154 -2.192 -1.858", "H -0.472 -2.847 -0.554", "H -1.162 -0.270 0.655", "H -1.005 -2.157 1.394", "H 1.913 -0.844 -0.854", "H 1.992 -0.543 0.805", "H 3.122 -1.591 0.084", "H -0.332 0.229 4.321", "H -0.992 -1.112 2.559", "H -0.296 3.231 -1.760", "H -1.427 2.569 -2.568", "H 0.003 -4.127 0.237", "H 1.505 -2.072 0.228"], "saddle 1": ["O -0.612 3.471 2.475", "Ga 0.070 2.131 1.398", "O -0.129 0.512 2.351", "O 1.804 2.409 0.792", "O -0.904 1.740 -0.138", "Ga -0.793 -0.613 -1.214", "O -2.596 -0.456 -0.769", "O 0.083 0.542 -2.371", "O -0.602 -2.285 -2.067", "O 2.666 -1.572 -0.168", "N -2.810 -0.209 1.962", "O 1.885 -3.254 -2.190", "O 2.634 0.895 -1.317", "O 0.165 -1.149 0.388", "H -0.364 4.349 2.150", "H 0.410 0.426 3.151", "H 0.950 -2.893 -2.195", "H 2.437 2.533 1.515", "H -3.075 -1.239 -1.080", "H -0.155 1.426 -2.045", "H -0.972 -2.267 -2.962", "H -3.111 -1.082 2.406", "H 2.792 -0.687 -0.602", "H 2.519 -2.201 -0.917", "H -2.796 -0.323 0.908", "H -3.459 0.540 2.224", "H -1.842 0.039 2.277", "H -1.848 1.925 -0.025", "H 2.252 -3.020 -3.055", "H 2.383 1.458 -0.540", "H 1.772 0.739 -1.774", "H 1.153 -1.335 0.229", "H 0.092 -0.551 1.203"], "the products' complex": ["O -0.473 3.159 3.119", "Ga 0.105 2.077 1.728", "O -0.212 0.307 2.291", "O 1.889 2.364 1.251", "O -0.938 2.331 0.215", "Ga -0.776 -1.232 -1.083", "O -2.585 -1.187 -0.702", "O -0.228 0.431 -1.697", "O -0.220 -2.684 -2.087", "O 2.737 -1.492 0.005", "N -3.325 1.097 0.641", "O 2.422 -3.162 -2.160", "O 2.386 0.997 -1.044", "O 0.191 -1.481 0.553", "H -0.151 4.067 3.021", "H 0.247 0.089 3.115", "H 2.552 -4.103 -1.966", "H 2.498 2.132 1.968", "H -2.926 -2.050 -0.420", "H -0.532 0.626 -2.595", "H -0.631 -2.707 -2.964", "H -4.135 1.566 0.226", "H 2.735 -0.586 -0.404", "H 2.746 -2.116 -0.761", "H -2.445 1.681 0.512", "H -3.500 0.948 1.640", "H -3.154 0.173 0.166", "H -0.659 1.724 -0.509", "H 1.435 -3.030 -2.170", "H 2.255 1.518 -0.209", "H 1.467 0.816 -1.356", "H 1.196 -1.522 0.398", "H 0.027 -0.752 1.278"]}, "run_times": ["search by a learned potential (OrbMol-v2) plus a model of solvation (33 atoms): 970 s on 32 vCPUs (AMD EPYC).", "convergence of saddles, with the descents to their ends, by B3LYP-D4 in C-PCM water, in PySCF (33 atoms): 994 s on 16 vCPUs (Intel Xeon).", "relaxation of the lowest candidates by B3LYP-D4 in C-PCM water, in PySCF, 2 runs (33 atoms): 683 to 768 s each on 16 vCPUs (AMD EPYC).", "search by a learned potential (OrbMol-v2) plus a model of solvation, 7 runs (16 to 33 atoms): 89 to 1,415 s each on 16 vCPUs (AMD EPYC, Intel Xeon).", "vibrations by B3LYP-D4 in C-PCM water, in PySCF, 3 runs (33 atoms): 1,104 to 1,392 s each on 32 vCPUs (AMD EPYC).", "def2-TZVPD single points in PySCF, in four functionals in SMD water, and in ωB97M-V also in C-PCM and a vacuum, 3 runs (33 atoms): 1,005 to 1,131 s each on 8 vCPUs (AMD EPYC).", "relaxation of the lowest candidates by B3LYP-D4 in C-PCM water, in PySCF, 2 runs (17 atoms): 190 to 328 s each on 8 vCPUs (Intel Xeon).", "vibrations by B3LYP-D4 in C-PCM water, in PySCF, 2 runs (17 atoms): 333 to 353 s each on 16 vCPUs (AMD EPYC, Intel Xeon).", "def2-TZVPD single points in PySCF, in four functionals in SMD water, and in ωB97M-V also in C-PCM and a vacuum, 6 runs (3 to 17 atoms): 18 to 477 s each on 4 vCPUs (AMD EPYC).", "relaxation of the lowest candidates by B3LYP-D4 in C-PCM water, in PySCF, 7 runs (3 to 16 atoms): 17 to 155 s each on 4 vCPUs (AMD EPYC).", "vibrations by B3LYP-D4 in C-PCM water, in PySCF, 4 runs (3 to 16 atoms): 7 to 268 s each on 4 vCPUs (AMD EPYC).", "search by a learned potential (OrbMol-v2) plus a model of solvation, 2 runs (3 to 10 atoms): 10 to 220 s each on 4 vCPUs (AMD EPYC)."]}